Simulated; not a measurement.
{"formula": "Li7Ba2CuN4", "space_group": "Imm2", "property": "electric field gradients and quadrupole couplings", "method": {"name": "r²SCAN", "program": "dft", "known_error": "In our tests on 74 crystals, 83 quadrupole couplings of various elements lay typically 10% from the measured ones, and within 25% four times in five, though small ones can be far off."}, "notes": ["The gradients are for atoms at rest. Vzz is the tensor's principal value of largest size. A coupling is the size of eQVzz/h, for the isotope's tabulated quadrupole moment Q (Stone, IAEA, INDC(NDS)-0833, 2021). A site's number counts its element's sites in the structure's order."], "caution": "Some of these results are doubtful; see the notes after them.", "values": {"sites": {"Li1": {"Vzz_1e21_V_per_m2": -0.75, "asymmetry": 0.02, "isotope": "7Li", "quadrupole_coupling_size_MHz": 0.728, "highest_NQR_line_MHz": 0.364}, "Li2": {"Vzz_1e21_V_per_m2": -0.74, "asymmetry": 0.02, "isotope": "7Li", "quadrupole_coupling_size_MHz": 0.712, "highest_NQR_line_MHz": 0.356}, "Li3": {"Vzz_1e21_V_per_m2": 0.42, "asymmetry": 0.56, "isotope": "7Li", "quadrupole_coupling_size_MHz": 0.41, "highest_NQR_line_MHz": 0.215}, "Li4": {"Vzz_1e21_V_per_m2": 0.34, "asymmetry": 0.78, "isotope": "7Li", "quadrupole_coupling_size_MHz": 0.333, "highest_NQR_line_MHz": 0.183}, "Li5": {"Vzz_1e21_V_per_m2": -0.74, "asymmetry": 0.01, "isotope": "7Li", "quadrupole_coupling_size_MHz": 0.713, "highest_NQR_line_MHz": 0.356}, "Li6": {"Vzz_1e21_V_per_m2": 0.32, "asymmetry": 0.04, "isotope": "7Li", "quadrupole_coupling_size_MHz": 0.305, "highest_NQR_line_MHz": 0.153}, "Li7": {"Vzz_1e21_V_per_m2": 0.42, "asymmetry": 0.28, "isotope": "7Li", "quadrupole_coupling_size_MHz": 0.41, "highest_NQR_line_MHz": 0.207}, "Ba1": {"Vzz_1e21_V_per_m2": -21.9, "asymmetry": 0.15, "isotope": "137Ba", "quadrupole_coupling_size_MHz": 125, "highest_NQR_line_MHz": 62.8}, "Ba2": {"Vzz_1e21_V_per_m2": -22.0, "asymmetry": 0.26, "isotope": "137Ba", "quadrupole_coupling_size_MHz": 125, "highest_NQR_line_MHz": 63.4}, "Cu": {"Vzz_1e21_V_per_m2": -8.47, "asymmetry": 0.2, "Vzz_axis": "along a (towards a neighbouring N)", "isotope": "63Cu", "quadrupole_coupling_size_MHz": 45.0, "highest_NQR_line_MHz": 22.7}, "N1": {"Vzz_1e21_V_per_m2": 1.58, "asymmetry": 1.0, "isotope": "14N", "quadrupole_coupling_size_MHz": 0.782, "highest_NQR_line_MHz": 0.782}, "N2": {"Vzz_1e21_V_per_m2": 3.74, "asymmetry": 0.42, "isotope": "14N", "quadrupole_coupling_size_MHz": 1.85, "highest_NQR_line_MHz": 1.58}, "N3": {"Vzz_1e21_V_per_m2": -1.56, "asymmetry": 0.88, "isotope": "14N", "quadrupole_coupling_size_MHz": 0.773, "highest_NQR_line_MHz": 0.749}, "N4": {"Vzz_1e21_V_per_m2": -0.78, "asymmetry": 0.38, "isotope": "14N", "quadrupole_coupling_size_MHz": 0.384, "highest_NQR_line_MHz": 0.325}}}, "structure": {"cell": {"a": 3.735, "b": 3.849, "c": 28.437}, "sites": [["Li", "2a", 0, 0, 0], ["Li", "2a", 0, 0, 0.1543], ["Li", "2a", 0, 0, 0.4731], ["Li", "2a", 0, 0, 0.6781], ["Li", "2b", 0, 0.5, 0.4035], ["Li", "2b", 0, 0.5, 0.7207], ["Li", "2b", 0, 0.5, 0.93], ["Ba", "2a", 0, 0, 0.5766], ["Ba", "2b", 0, 0.5, 0.8267], ["Cu", "2b", 0, 0.5, 0.2502], ["N", "2a", 0, 0, 0.3972], ["N", "2a", 0, 0, 0.7527], ["N", "2b", 0, 0.5, 0.0038], ["N", "2b", 0, 0.5, 0.6463]], "relaxed_in": "r²SCAN", "starting_structure": "a calculated one, made by putting other elements into a structure from the Materials Project or the Crystallography Open Database and relaxing it with the learned potential PET-OMat"}, "ground_state": {"method": "r²SCAN", "program": "dft", "energy_above_hull_meV_per_atom": 10, "magnetic_order": "none"}, "notes_on_the_results": {"notes": ["By Löwdin's projections, Cu's d orbitals hold 9.62 electrons, and dxy + dx²−y² − (dxz + dyz)/2 − dz² is +0.29, with z along the axis of Vzz. These counts move charge from anions to cations, so they compare only between sites with like neighbours, and to about 0.03 electron. A positive imbalance makes Vzz more positive, but uneven p orbitals, which aren't counted, often outweigh it.", "Where the asymmetry is near 1, Vzz's sign and axis say little.", "The remaining notes are on the crystal's structure and ground state.", "At its size, the gap in r²SCAN is typically 20 to 40% too narrow, by our tests, and can be under half the real one."]}, "run_times": {"this_property": ["r²SCAN single point with electric field gradients (14 atoms, 192 k-points): 13 s on 4 vCPUs (AMD EPYC).", "r²SCAN single point (14 atoms, 192 k-points): 16 s on 4 vCPUs (AMD EPYC).", "Together these used 1.9 vCPU-minutes."]}}